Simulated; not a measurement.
{"formula": "AgIn6Sn3", "space_group": "P2_1/m", "property": "Bader charges", "method": {"name": "r²SCAN, with Bader's analysis of the density", "program": "our DFT code", "known_error": "In our tests on over 100 crystals, our DFT code's and VASP's mean charges of an element differed by 0.01 e in the median, and by about 0.3 e at most, in perchlorates, where our DFT code's match a calculation with all the electrons."}, "notes": ["Sites are numbered by element in the order of the structure's list, and are given only where an element's atoms differ by 0.05 e or more.", "A Bader charge is not an oxidation state: in a salt it's usually smaller, and in an alloy it also counts how the atoms share the space.", "Our own script averages the atoms' charges, and gives any maximum of the density on a bond between two like atoms of a non-metal or metalloid to those atoms.", "Electrons between the atoms, as in an electride, count as an atom's unless the density has a maximum there.", "The values leave out spin–orbit coupling.", "The remaining notes are on the crystal's structure and ground state.", "r²SCAN puts grey tin, the reference for Sn, about 0.1 eV per atom too far below white tin, the metal (against the real difference in Mehl et al., arXiv:2010.07168). So a metal's formation energy can be about 0.1 eV too high for each Sn atom, as our fit to measured intermetallics also finds, with a wide scatter. That changes its energy above the hull only where elemental Sn is a competing phase."], "caution": "The crystal's structure or ground state is in some doubt; see the notes after the results.", "values": {"mean_charges_e": {"Ag": -0.44, "In": 0.16, "Sn": -0.17}, "charges_of_unlike_sites_e": {"In1": 0.15, "In2": 0.11, "In3": 0.11, "In4": 0.14, "In5": 0.21, "In6": 0.21, "Sn1": -0.19, "Sn2": -0.2, "Sn3": -0.12}, "mean_basin_volumes_Å3": {"Ag": 22.0, "In": 25.4, "Sn": 30.0}}, "structure": {"cell": {"a": 10.498, "b": 4.365, "c": 12.446, "beta": 111.99}, "sites": [["Ag", "2e", 0.2211, 0.25, 0.088], ["In", "2e", -0.0114, 0.25, 0.583], ["In", "2e", 0.3749, 0.25, 0.4162], ["In", "2e", 0.4939, 0.25, 0.0945], ["In", "2e", 0.6045, 0.25, 0.7573], ["In", "2e", 0.7799, 0.25, 0.082], ["In", "2e", 0.9595, 0.25, 0.8953], ["Sn", "2e", 0.0734, 0.25, 0.2762], ["Sn", "2e", 0.2954, 0.25, 0.7413], ["Sn", "2e", 0.6734, 0.25, 0.4182]], "relaxed_in": "r²SCAN", "starting_structure": "a calculated one from the Alexandria database"}, "ground_state": {"method": "r²SCAN", "program": "our DFT code", "energy_above_hull_meV_per_atom": 78, "magnetic_order": "none"}, "notes_on_the_results": {"notes": ["The remaining notes are on the crystal's structure and ground state.", "The crystal's relaxation moved far from the starting structure."]}, "run_times": {"this_property": ["Our DFT code, r²SCAN single point with Bader charges (20 atoms, 168 k-points): 51 s on 16 vCPUs (Intel Xeon)."]}}